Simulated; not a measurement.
{"formula": "C10H18BrNO4S", "space_group": "P2_1", "property": "band gap", "method": {"name": "HSE06, without phonons or spin–orbit coupling, but for the values that name the coupling", "program": "dft", "known_error": "In our tests on crystals of molecules or rare-gas atoms, HSE06's gap was 2 to 4.6 eV narrower than our G₀W₀'s and 3.8 narrower than one measured band gap, though 0.3 above one edge of absorption."}, "notes": ["HSE06's band edges were sought on its k-mesh, at points where the ground state's bands lie at or near their edges, and where its own levels pointed to a narrower gap. So a place that symmetry doesn't fix is usually taken from those bands, and is only rough.", "Coordinates of k are in the reciprocal axes of the conventional cell."], "values": {"band_gap_eV": 4.96, "gap_type": "indirect", "valence_top_at": "near k = (0.02, 0.45, −0.48)", "conduction_bottom_at": "zone-boundary point k = (0, 0, 0.5)", "least_direct_gap_eV": 5.05, "least_direct_gap_at": "near k = (0.01, 0.39, −0.46)", "band_gap_with_spin_orbit_eV": 4.96}, "structure": {"cell": {"a": 7.188, "b": 6.941, "c": 12.831, "beta": 103.94}, "sites": [["C", "2a", 0.0214, 0, 0.2881], ["C", "2a", 0.0325, 0.7136, 0.7281], ["C", "2a", 0.1356, 0.9198, 0.2077], ["C", "2a", 0.1559, 0.386, 0.7029], ["C", "2a", 0.1677, 0.028, 0.4982], ["C", "2a", 0.186, 0.7193, 0.2551], ["C", "2a", 0.1909, 0.9675, 0.3895], ["C", "2a", 0.224, 0.754, 0.3764], ["C", "2a", 0.316, 0.0455, 0.2328], ["C", "2a", 0.3644, 0.0625, 0.3563], ["H", "2a", 0.041, 0.964, 0.5172], ["H", "2a", 0.0604, 0.9174, 0.1232], ["H", "2a", 0.0682, 0.6183, 0.2287], ["H", "2a", 0.0922, 0.3088, 0.2909], ["H", "2a", 0.1265, 0.7539, 0.6761], ["H", "2a", 0.1282, 0.2334, 0.6863], ["H", "2a", 0.1546, 0.1845, 0.5016], ["H", "2a", 0.198, 0.2968, 0.034], ["H", "2a", 0.2115, 0.4454, 0.6375], ["H", "2a", 0.2698, 0.3968, 0.7756], ["H", "2a", 0.271, 0.1851, 0.9354], ["H", "2a", 0.2937, 0.9858, 0.5604], ["H", "2a", 0.2851, 0.1867, 0.1961], ["H", "2a", 0.3116, 0.4256, 0.9576], ["H", "2a", 0.3776, 0.2123, 0.3836], ["H", "2a", 0.4352, 0.26, 0.0435], ["H", "2a", 0.4314, 0.9825, 0.2027], ["H", "2a", 0.4983, -0.0079, 0.396], ["O", "2a", 0.0304, 0.7695, 0.9314], ["O", "2a", 0.2205, 0.9839, 0.8466], ["O", "2a", 0.2679, 0.6329, 0.4456], ["O", "2a", 0.3279, 0.6571, 0.8943], ["N", "2a", 0.3043, 0.2926, 0.9927], ["S", "2a", 0.1605, 0.7855, 0.8605], ["Br", "2a", 0.4059, 0.5928, 0.2186]], "relaxed_in": "r²SCAN+rVV10", "starting_structure": "a measured one from the Crystallography Open Database"}, "ground_state": {"method": "r²SCAN+rVV10", "program": "dft", "energy_above_hull_meV_per_atom": 155, "band_gap_eV": 3.71, "magnetic_order": "none"}, "notes_on_the_results": {"notes": ["Spin–orbit coupling doesn't change the gap in r²SCAN on this structure, and so is taken not to change HSE06's."]}, "run_times": {"this_property": ["HSE06 single point with band energies (70 atoms, 12 k-points, bands at 8 k-points): 68 s on 16 vCPUs (Intel Xeon).", "r²SCAN single point, 2 runs (70 atoms): 17 s (18 k-points) and 36 s (72 k-points) on 16 vCPUs (Intel Xeon).", "r²SCAN single point with band energies, 3 runs (70 atoms, 18 k-points): from 28 s (bands at 23 k-points) to 41 s (bands at 70 k-points) on 16 vCPUs (Intel Xeon), summing to 1.7 min.", "r²SCAN+SOC single point with band energies (70 atoms, 18 k-points, with a search for the band edges over many further k-points): 3.0 min on 16 vCPUs (AMD EPYC).", "Together these used 1.8 vCPU-hours.", "Of these, the runs added for a study of the band edges with spin–orbit coupling (methods run: r²SCAN, r²SCAN+SOC) used 90 vCPU-minutes.", "A calculation may also rest on runs that weren't added for it."]}}